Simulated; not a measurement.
{"formula": "K2PrZr(PO4)3", "space_group": "P2_13", "property": "relaxed structure and formation energy", "method": {"name": "r²SCAN", "program": "our DFT code", "known_error": "On compounds of trivalent lanthanides with 4f in the core in our tests, it missed measured volumes by 1.5% and five formation enthalpies by 0.1 eV per atom on average. Its competing phases and elements may have used any of our builds. Put on one zero, their energies agreed within 0.13 meV per atom in nine of ten, but about one magnetic run in fifty ended in another state."}, "notes": ["A learned potential took the relaxation's first steps, and DFT finished it. No distortion of lower symmetry was looked for, except any that an order of spins or orbitals brings, so the crystal may be unstable against one.", "The hull is built from a list of measured and predicted phases of these elements, in the same method. Most of those were relaxed by a learned potential and then loosely by DFT, which in a few left the potential's cell as it was.", "A label such as K1 counts that element's sites, in the structure's order.", "Our list of phases has no other structure of this formula, so none was compared.", "Pr is calculated as trivalent, with its 4f electrons held in the core, so their moment and levels are left out. Its PAW file is pslibrary's, regenerated with an added f projector that was set by agreement with VASP.", "Holding 4f in the core leaves false steps in formation energy from one lanthanide to the next. In our tests against measurement, and relative to La₂O₃, the sesquioxides in plain r²SCAN are bound too weakly by 0.4 eV for each Pr, 0.25 for Nd and 0.1 for Sm, and too strongly by up to 0.1 for Tb to Er and 0.2 for Tm. Gd's and Lu's, with 4f in the valence, are 0.15 and 0.2 too weak on that scale. The steps are smaller in alloys. The energy above the hull mostly cancels these steps. A frozen 4f shell overstates the lanthanides' contraction. In our r²SCAN tests against measured cells, insulators' volumes were typically 2% too large with Pr or Nd and 1 to 2% too small with Dy to Tm, against 0.5% too large with Y, La or Lu. Pr's filled 4f level can really lie above the anions' bands, and narrow the gap greatly. Pr₂O₃'s measured optical gap is 3.9 eV (quoted by Boust et al., arXiv:2110.00400), while in our test HSE06 gave 5.3 with Pr's 4f shell frozen.", "The gap in r²SCAN is usually too narrow, unless a real 4f level lies inside it."], "values": {"formation_energy_eV_per_atom": -2.928, "energy_above_hull_meV_per_atom": 25, "band_gap_eV": 5.24, "gap_is_direct": true, "least_direct_gap_eV": 5.24, "density_g_per_cm3": 3.39, "volume_Å3_per_atom": 15.34, "magnetic_order_without_4f_moments": "none", "dimensions_of_bonding": 3, "is_polar": false, "nearest_neighbours_Å": {"P–O": 1.52, "Zr–O": 2.07, "Pr–O": 2.37, "K–O": 2.8}, "neighbours": {"K1": "9 O (3 at 2.80, 3 at 2.92 and 3 at 3.23 Å) [6 more O at 3.75 to 3.83 Å]", "K2": "15 O at 2.99 to 3.69 Å [3 more O at 4.39 Å]", "Pr": "6 O (3 at 2.37 and 3 at 2.38 Å) [PrO₆ octahedron, angles 82 to 101°]", "Zr": "6 O (3 at 2.07 and 3 at 2.09 Å) [ZrO₆ octahedron, angles 83 to 101°]", "P": "4 O (2 at 1.52 and 2 at 1.55 Å)", "O1": "1 P at 1.55 Å, 1 Zr at 2.07 Å (P–O–Zr 165°) and 2 K at 3.17 and 3.23 Å", "O2": "1 P at 1.52 Å, 1 Pr at 2.38 Å and 1 K at 2.92 Å", "O3": "1 P at 1.52 Å, 1 Pr at 2.37 Å and 2 K at 2.80 and 3.53 Å", "O4": "1 P at 1.55 Å, 1 Zr at 2.09 Å (P–O–Zr 143°) and 1 K at 2.99 Å"}, "shortest_distances_of_other_pairs_Å": {"K–P": 3.44, "K–Zr": 3.99}, "lowest_mixture_of_other_formulas": [{"formula": "K2Zr(PO4)2", "space_group": "P-3", "share_of_atoms": 0.684, "formation_energy_eV_per_atom": -2.819, "structure_is_from": "the Materials Project"}, {"formula": "PrPO4", "space_group": "P2_1/c", "share_of_atoms": 0.316, "formation_energy_eV_per_atom": -3.246, "structure_is_from": "the Materials Project"}], "energy_above_that_mixture_meV_per_atom": 25}, "measured": ["Measured: volume 14.60 Å³/atom (diffraction)."], "structure": {"cell": {"a": 10.525}, "sites": [["K", "4a", 0.0742, 0.0742, 0.0742], ["K", "4a", 0.3054, 0.3054, 0.3054], ["Pr", "4a", 0.5748, 0.5748, 0.5748], ["Zr", "4a", 0.8541, 0.8541, 0.8541], ["P", "12b", 0.045, 0.7514, 0.1175], ["O", "12b", 0.0078, 0.4806, 0.7062], ["O", "12b", 0.0132, 0.1258, 0.3399], ["O", "12b", 0.0257, 0.855, 0.2167], ["O", "12b", 0.0864, 0.1883, 0.7368]], "relaxed_in": "r²SCAN", "before_relaxation": {"source": "a calculated one from the Materials Project", "space_group": "P2_13", "cell": {"a": 10.633}, "sites": [["K", "4a", 0.0714, 0.0714, 0.0714], ["K", "4a", 0.2973, 0.2973, 0.2973], ["Pr", "4a", 0.5759, 0.5759, 0.5759], ["Zr", "4a", 0.8534, 0.8534, 0.8534], ["P", "12b", 0.0415, 0.7488, 0.1193], ["O", "12b", 0.003, 0.4742, 0.706], ["O", "12b", 0.0178, 0.1238, 0.3385], ["O", "12b", 0.0254, 0.8515, 0.2196], ["O", "12b", 0.0861, 0.1839, 0.7323]]}}, "notes_on_the_results": {"notes": ["Through its 6 O, Pr shares corners with 6 P. Through its 6 O, Zr shares corners with 6 P. Through its 4 O, P shares corners with 2 Pr and 2 Zr. That count leaves out K.", "The formation energy is relative to bcc K, double hcp Pr, ω-Zr (lower in r²SCAN than its usual form), black P (measured enthalpies usually start from red P or else from white P, which lies higher) and O₂ molecules.", "The relaxed crystal is itself among the listed phases, one from the Materials Project, and the Materials Project or the COD lists a sample in its space group.", "No moments survive from a start with parallel spins.", "The band gap is direct, at X."]}, "run_times": {"relaxation_and_ground_state": ["The learned potential PET-OMat, first guess at the structure, which DFT may not use (76 atoms): 16 s on 4 vCPUs (AMD EPYC).", "Our DFT code, r²SCAN single point, 2 runs (76 atoms): 31 s (32 k-points) and 35 s (3×3×3 k-mesh, spin-polarised) on 16 vCPUs (Intel Xeon).", "Our DFT code, r²SCAN relaxation (76 atoms, 3×3×3 k-mesh, 6 steps): 54 s on 16 vCPUs (Intel Xeon).", "Our DFT code, r²SCAN single point with band energies, 2 runs (76 atoms, 3×3×3 k-mesh): 47 s (bands at 13 k-points) and 56 s (bands at 18 k-points) on 16 vCPUs (Intel Xeon).", "Together these used 61 vCPU-minutes."]}}